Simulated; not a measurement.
{"formula": "CsLiY2Te4", "space_group": "Cmcm", "property": "Bader charges", "method": {"name": "r²SCAN+rVV10, with Bader's analysis of the density", "program": "our DFT code", "known_error": "In our tests on over 100 crystals, our DFT code's and VASP's mean charges of an element differed by 0.01 e in the median, and by about 0.3 e at most, in perchlorates, where our DFT code's match a calculation with all the electrons."}, "notes": ["Sites are numbered by element in the order of the structure's list, and are given only where an element's atoms differ by 0.05 e or more.", "A Bader charge is not an oxidation state: in a salt it's usually smaller, and in an alloy it also counts how the atoms share the space.", "Our own script averages the atoms' charges, and gives any maximum of the density on a bond between two like atoms of a non-metal or metalloid to those atoms.", "The values leave out spin–orbit coupling.", "The remaining notes are on the crystal's structure and ground state.", "The gap in r²SCAN+rVV10 is typically 20 to 30% too narrow, by our tests.", "With spin–orbit coupling a gap in r²SCAN+rVV10 is usually too narrow, so it needn't be nearer the real one than the gap without."], "values": {"mean_charges_e": {"Cs": 0.75, "Li": 0.86, "Y": 1.88, "Te": -1.35}, "charges_of_unlike_sites_e": {"Te1": -1.34, "Te2": -1.4, "Te3": -1.32}, "mean_basin_volumes_Å3": {"Cs": 36.6, "Li": 3.7, "Y": 17.0, "Te": 48.9}}, "structure": {"cell": {"a": 4.504, "b": 15.24, "c": 15.733}, "sites": [["Cs", "4c", 0, 0.1102, 0.25], ["Li", "4c", 0, 0.8288, 0.25], ["Y", "8f", 0, 0.3668, 0.0622], ["Te", "4a", 0, 0, 0], ["Te", "4c", 0, 0.4224, 0.25], ["Te", "8f", 0, 0.2631, 0.6046]], "relaxed_in": "r²SCAN+rVV10", "starting_structure": "a calculated one from the Alexandria database"}, "ground_state": {"method": "r²SCAN+rVV10", "program": "our DFT code", "energy_above_hull_meV_per_atom": 29, "magnetic_order": "none"}, "run_times": {"this_property": ["Our DFT code, r²SCAN+rVV10 single point with Bader charges (16 atoms, 80 k-points): 18 s on 16 vCPUs (Intel Xeon)."]}}